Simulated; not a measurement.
{"formula": "VCoPdPt", "space_group": "I-4m2", "property": "Bader charges", "method": {"name": "r²SCAN, with Bader's analysis of the density", "program": "our DFT code", "known_error": "In our tests on over 100 crystals, our DFT code's and VASP's mean charges of an element differed by 0.01 e in the median, and by about 0.3 e at most, in perchlorates, where our DFT code's match a calculation with all the electrons."}, "notes": ["A Bader charge is not an oxidation state: in a salt it's usually smaller, and in an alloy it also counts how the atoms share the space.", "Our own script averages the atoms' charges, and gives any maximum of the density on a bond between two like atoms of a non-metal or metalloid to those atoms.", "Electrons between the atoms, as in an electride, count as an atom's unless the density has a maximum there.", "The values leave out spin–orbit coupling.", "The remaining notes are on the crystal's structure and ground state.", "r²SCAN puts the magnetic metals Cr, Fe and Co too low in energy beside many of their compounds, so one that has been made can seem unstable, most of all where that element is among its competing phases.", "r²SCAN can give a metal moments that are too large, or that the real one lacks, and can choose the wrong order."], "values": {"mean_charges_e": {"V": 1.27, "Co": 0.2, "Pd": -0.48, "Pt": -0.98}, "mean_basin_volumes_Å3": {"V": 9.6, "Co": 11.5, "Pd": 15.4, "Pt": 18.4}}, "structure": {"cell": {"a": 3.802, "c": 7.595}, "sites": [["V", "2a", 0, 0, 0], ["Co", "2c", 0, 0.5, 0.25], ["Pd", "2b", 0, 0, 0.5], ["Pt", "2d", 0, 0.5, 0.75]], "relaxed_in": "r²SCAN", "starting_structure": "a calculated one from the Alexandria database"}, "ground_state": {"method": "r²SCAN", "program": "our DFT code", "energy_above_hull_meV_per_atom": 83, "magnetic_order": "ferrimagnetic"}, "run_times": {"this_property": ["Our DFT code, r²SCAN single point with Bader charges (4 atoms, 3,888 k-points, spin-polarised): 1.9 min on 4 vCPUs (AMD EPYC)."]}}